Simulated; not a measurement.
{"formula": "Mn3Fe2RhAs3", "space_group": "Amm2", "property": "plasma frequency and Fermi velocity", "method": {"name": "r²SCAN", "program": "The DFT code and BoltzTraP2 26.3.1", "known_error": "In our tests on 28 metals, its plasma frequencies missed the measured ones by 13% in the median and were mostly too high, most of all in the magnets Fe and FeSn, at 1.7 and 2.6 times the measured."}, "notes": ["BoltzTraP2 interpolated the bands from 660 irreducible k-points. The sums over the Fermi surface are at 300 K, without spin–orbit coupling. The plasma frequency is Drude's, unscreened. All electrons are taken to have one mean free path λ, which isn't calculated. Correlations that make electrons heavier are left out.", "These are the figures of the magnetic order that is given, and can change much with that order.", "The remaining notes are on the crystal's structure and ground state.", "r²SCAN puts the magnetic metals Cr, Fe and Co too low in energy beside many of their compounds, so one that has been made can seem unstable, most of all where that element is among its competing phases.", "r²SCAN can give a metal moments that are too large, or that the real one lacks, and can choose the wrong order.", "r²SCAN's large moments on Mn made several metals' volumes over 5% too large in our tests."], "structure": {"cell": {"a": 3.463, "b": 11.145, "c": 6.496}, "sites": [["Mn", "2a", 0, 0, 0], ["Mn", "4d", 0, 0.2077, 0.4085], ["Fe", "4e", 0.5, 0.1282, 0.7375], ["Rh", "2b", 0.5, 0, 0.3513], ["As", "2a", 0, 0, 0.614], ["As", "4e", 0.5, 0.1676, 0.1063]], "relaxed_in": "r²SCAN", "starting_structure": "a calculated one, made by putting other elements into a structure from the Materials Project or the Crystallography Open Database and relaxing it with the learned potential PET-OMat"}, "values": {"plasma_frequency_eV": 3.1, "rms_fermi_velocity_1e5_m_per_s": 3.72, "resistivity_times_mean_free_path_1e-16_ohm_m2": 21.2, "lowest_plasma_frequency_eV": 2.65, "highest_plasma_frequency_eV": 3.59, "resistivity_times_mean_free_path_along_best_axis_1e-16_ohm_m2": 15.7, "resistivity_times_mean_free_path_along_worst_axis_1e-16_ohm_m2": 29.1, "spin_polarisation_of_current_percent": 47}, "ground_state": {"method": "r²SCAN", "program": "dft", "energy_above_hull_meV_per_atom": 57, "magnetic_order": "ferromagnetic"}, "notes_on_the_results": {"notes": ["The plasma frequency is 3.59 eV along a, 3.00 along b and 2.65 along c, with a root mean square of 3.10.", "The resistivity times λ is 15.7 × 10⁻¹⁶ Ω m² along a, 22.8 along b and 29.1 along c, with a harmonic mean of 21.2.", "The mean plasma frequency is 2.66 eV for the majority spin and 1.60 eV for the minority spin, which add in squares. In these sums the two spins have 0.20 and 0.17 states per eV and atom, with root-mean-square velocities of 4.32 and 2.85 × 10⁵ m/s. With one relaxation time, the current's spin polarisation is 47%, in favour of the majority spin."]}, "run_times": {"this_property": ["r²SCAN single point with band energies, 6 runs (9 atoms, 672 k-points, spin-polarised): from 34 s (bands at 100 k-points) to 54 s (bands at 320 k-points) on 16 vCPUs (AMD EPYC), summing to 4.5 min.", "BoltzTraP2, band interpolation and Boltzmann transport, 3 runs (9 atoms, 9 bands): from 6 s (100 irreducible k-points) to 9 s (660 irreducible k-points) on 4 vCPUs (AMD EPYC), summing to 22 s.", "Together these used 73 vCPU-minutes."]}}